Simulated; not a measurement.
{"formula": "Ba4B11O20F", "space_group": "Cmc2_1", "property": "the gap and the moments in HISS, a hybrid with two range separations", "method": {"name": "a middle-range hybrid, starting from the crystal as relaxed in r²SCAN", "program": "dft", "run_in": "HISS", "in_general": "HISS has exact exchange only at middle range (Lucero et al., 2012). Spin–orbit coupling and zero-point motion are left out. Allowing for those, in our tests it usually beat HSE06 in main-group semiconductors above 1.5 eV (tetrahedral ones mostly within 0.3), copper and silver halides, and wide-gap ionic crystals, though there it stays too narrow. Narrower gaps were too wide, and transition-metal oxides' by up to 3 eV. The DFT code gives the levels and the moments, and our own scripts find the band edges among them.", "caveats": ["The authors of HISS fitted its three parameters partly to the band gaps of a small set of solids, and this crystal may have been among them."]}, "notes": ["The DFT code calculated the crystal as relaxed in r²SCAN, with no atom moved, in HISS, which has exact exchange only at middle range, on PBE: at most 36%, where two electrons are 0.8 Å apart, and none where they meet or are far apart."], "structure": {"cell": {"a": 18.841, "b": 10.727, "c": 8.648}, "sites": [["Ba", "4a", 0, 0.0845, 0], ["Ba", "4a", 0, 0.3283, 0.3689], ["Ba", "8b", 0.1728, 0.2519, 0.7037], ["B", "4a", 0, 0.3279, 0.7795], ["B", "8b", 0.0652, 0.4167, 0.0112], ["B", "8b", 0.148, 0.2536, 0.1033], ["B", "8b", 0.1627, 0.0993, 0.3143], ["B", "8b", 0.1798, 0.032, 0.0493], ["B", "8b", 0.19, 0.4671, 0.0295], ["O", "4a", 0, 0.2421, 0.6663], ["O", "4a", 0, 0.4761, 0.0544], ["O", "8b", 0.063, 0.369, 0.8481], ["O", "8b", 0.08, 0.3129, 0.1144], ["O", "8b", 0.1224, 0.4878, 0.5188], ["O", "8b", 0.1425, 0.1435, 0.0029], ["O", "8b", 0.1535, 0.0794, 0.4688], ["O", "8b", 0.1652, 0.0014, 0.214], ["O", "8b", 0.1713, 0.2185, 0.262], ["O", "8b", 0.203, 0.3409, 0.0395], ["O", "8b", 0.2434, 0.4471, 0.5291], ["F", "4a", 0, 0.0888, 0.2957]], "relaxed_in": "r²SCAN", "starting_structure": "a measured one from the Crystallography Open Database"}, "values": {"band_gap_by_HISS_in_eV": 7.55, "excess_of_the_least_direct_gap_over_the_band_gap_by_HISS_in_eV": 0}, "notes_on_the_results": {"notes": ["Band gap (HISS): 7.55 eV, direct, at Γ. r²SCAN's own gap is 5.59 eV, and direct."]}, "run_times": {"this_calculation": ["HISS single point with band energies (72 atoms, 9 k-points, bands at 6 k-points): 13 min on 32 vCPUs (Intel Xeon)."]}}